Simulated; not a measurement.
{"film": "WSi2", "face": "tetragonal WSi₂(112)", "precursor": "WF6", "co_reactants": ["Si3H8"], "about": "A calculated cycle of thermal atomic layer deposition (ALD), in growth on one face of the film itself, so it says nothing of nucleation on another material. Its values are calculated, and use a measurement only where they say so. The precursor and the process may never have been tried, and volatility wasn't calculated. * marks an adsorbed species, (g) a gas and (s) a solid. Formulas show which atoms are joined, and no multiple bonds.", "caveat": "In rev-vdW-DF2's tests of this slab with Cl, CO and an adatom, a finer k-mesh than the energies' moved an energy of adsorption by up to 0.005 eV (0.3%), a wider cell (where the site was the same) by 0.04 eV (2.4%), and more held layers by 0.09 eV (5.5%), where the percentages are of those energies' mean size. Its outer atoms shift off their symmetric places, in patterns that lie within 0.02 eV a cell of one another. The film is taken to be this form of the crystal, though it may grow in another, or be amorphous.", "series": ["Thermal ALD on tetragonal WSi₂(112) with Si3H8, in which the metal's precursor changes", "Thermal ALD on tetragonal WSi₂(112) from WF6, in which the co-reactant changes", "Thermal ALD from WF6 and Si3H8, in which the film or its face changes"], "conditions": "WF6 at 10 Pa for 2 s, then Si3H8 at 100 Pa for 10 s, each followed by 5 s in vacuum.", "method": {"slab": "The slab was cut from the crystal at rev-vdW-DF2's lattice (a = 3.226, c = 7.858 Å), and is 8.4 Å thick, with its lowest 57% of atoms held and Si outermost. In rev-vdW-DF2 it had the lowest surface energy of 19 endings of 9 low-index faces that aren't polar, each in its smallest cell, at chemical potentials midway between those of the film's equilibria with its two neighbouring solids.", "dft": "Plane-wave PAW DFT in our DFT code. Each adsorbed fragment and each step was calculated alone on a slab about 11 to 14 Å wide. Learned potentials proposed poses and paths, and rev-vdW-DF2 gave the structures and the adsorbates' harmonic vibrations. r²SCAN+rVV10, optB88-vdW and RPBE are single points on those. optB88-vdW is close kin to rev-vdW-DF2, so their agreement shows little. RPBE has no dispersion, and can leave a molecule unbound on those structures, which acts as a false barrier to its landing, so its kinetics means little for bulky precursors.", "network": "The steps were listed by rule: the loss of each ligand, the scissions of small fragments, chosen transfers of H and of ligands, and the ways to volatile products. A step outside that list may be faster. A metal complex or silane that any of our cycles doses is taken only in the pose in which it lands, even where a step makes it on the face. Some have a form that is lower by 0.2 to about 2 eV, so such a step can be far too slow.", "rates": "Harmonic transition-state theory, on the adsorbates' own modes less a saddle's lowest, with those under 50 cm⁻¹ raised to that, and ideal gases with their full entropy. There's no tunnelling, and equivalent paths count once. Diffusion and a molecule's landing in its adsorbed state are assumed to have no barrier. An atom joins or leaves a solid, with no barrier, as a bare adatom. On a flat face a lone one usually lies well above the solid, so the last ligand may leave more easily at a real step or island. A metal atom can also do so with one of the face's O, as at a kink, and in a further run with one halogen. Either can give etching, which may or may not be real. Where DFT's layers of a compound film's own elements, or of Al or Zn, gather into islands, atoms also pass straight between those and the solids, which can speed etching as well as growth, though a step's values are a lone adatom's. Other atoms first have to leave theirs.", "simulation": "Our own mean-field rate equations, with 15 sites a nm² and nothing fitted to measurements, ran from the clean face for up to 100 cycles. Residues can go on building up for thousands, so even a growth that isn't marked as still changing may later fall, or stop. By-products never return, one with a metal, Si or B but no C or H leaves no faster than its vapour pressure in that functional allows (where it isn't also a reactant, and the calculated solids and 100 Pa of O2 can make it up; RPBE's is often many powers of ten above the others', and can give false etching), and the face keeps its structure. In a cycle, residues stay on top and block the face, and a solid that their chemical potentials favour is only noted. The precursor was also run by itself, on the steps that all its cycles on this face share, and once more with its metal's carbides, nitrides, oxides and phosphides free to grow and one atomic layer of the film within reach. Any carbon of its own can also become graphite, with no barrier, in a third such run, and in no other. In those three its own O, and its N except on a nitride, are crowded as its other fragments are. No other solid has a surface of its own, so the model can miss the growth of an oxide that ends a real window. The cycles ended sooner only where they repeated exactly, or were very slow to integrate. Any others are marked as still changing if their deposit varied by over 5% plus 0.005 atoms a nm² in the last 30, unless they swing. A swing's mean can depend on the time steps. The metal and each calculated compound of the film's two elements can grow, with no barrier to nucleation or to mixing, though a bare metal atom reaches a compound only through its pure solid, and one atomic layer of the earlier film can react in each cycle, or in the whole of a reactant's run by itself. Many windows rest on that depth. Si or B that nothing takes up stays adsorbed, so its dose limits itself by assumption. Bare foreign adatoms that are under 1e-20 a site name no solid, unless the face also holds islands of them, or bare carbon chains.", "crowding": "A fragment's binding weakens as in DFT's layers of it, or of one with the same two or more atoms other than H, and steeply beyond the densest, which a small cell can make too sharp for a large ligand. Any other, and NH3, is raised by the layer's spreading pressure times its van der Waals footprint, and if it's volatile by at most its binding. Any attraction in DFT's layers is left out, unless single atoms gather into islands. A gas with a calculated vapour pressure counts as volatile above 1e-4 Pa, a sharp switch that can itself start or stop the growth. Only this cycle's own layers lend their curves, so another cycle on this face may crowd the same fragment differently. A molecule that may lie on top of the layer takes almost no room, so one that evaporates slowly can pile up past a layer. A metal complex's saddle is raised as its reactants are, and any other by the mean of its two sides. There are no hydrogen bonds between unlike species, so NH3 and H2O are hindered too much. In 5678 of our rev-vdW-DF2 calculations of a fragment or a saddle in a layer of another, made after this rule was chosen, the mean rise was 0.52 eV, and 0.80 eV by this rule, whose mean error was 0.50 eV (77% of the rises' mean size). 40% of those layers were of O, CO, Cl or F, and 75% on pure metals. A full layer can jam, since a step's products need their whole size in it, which can give a false lack of growth. Growth can be very sensitive to those sizes: making one residue 7% smaller cut one cycle's a hundredfold, and giving fragments that differ only in H their own sizes, in place of one, moved some onsets by over 200 K, in several functionals alike. The model also assumes that H crowds only H, that bare metal atoms crowd only each other, that a co-reactant's own O, N, halogen, Si, B, Al or Zn species crowd only each other (but for O beside a halide or oxide precursor), and that all the rest crowd each other. In DFT's layers those groups do crowd each other. The assumption stands in for a real layer's defects and for reactions on top of it, so the groups' amounts can add up to more than a real face holds. One further run has a single group."}, "checks_against_measurements": ["This model missed our pass mark against published processes (70% of each outcome right, and temperatures within 50 K, better than guessing their median and 75% in order). So did an earlier version, whose cases guided its changes. It ran at its own doses, on flat faces, and is fitted to no case, but wasn't built blind to any. Growth counted, self-limited or not, at any temperature that the paper tried, unless one foreign solid stayed favoured. The figures are rev-vdW-DF2's. Its new cases are too few for a pass. Of 6 processes that grew the metal, it grew it in 3, but all of those are just old cases with one more dose. In 6 that grew an oxide or a nitride, it grew no metal, but nothing else either. For 7 precursors, its temperatures of decomposition were a mean 219 K from the published ones (42% of the absolute temperature; +162 K with its sign), or 120 K (23%; +40 K) if their carbon can become graphite, against 85 K for guessing their median. Many of the published ones are only upper bounds, and one is disputed. On the old cases, which are no test of the changes, it grew the metal in 19 of the 24 that did (RPBE in 4, and rev-vdW-DF2 in 2 if every adsorbate crowds every other), and wrongly in 3 of the 11 that didn't. It was off by 78 K (16%; +58 K) in 18 lowest reported temperatures of growth, against 47 K for guessing, and by 267 K (50%; +255 K) in 8 of decomposition, or 126 K (24%; +37 K) with graphite, against 86 K. Temperatures outside 50 to 650 °C count as those ends, and without graphite 9 of the 15 precursors didn't decompose below 650 °C. Most of the processes that grew the metal burn the ligands of Ru, Rh or Ir, and none confirms the model's growth from a chloride, or of a silicide or an aluminide.", "Every one was too far uphill in every method, so the methods' spread doesn't show this error. VASP repeated three of them in all but RPBE, and was a further 0.05 to 0.36 eV uphill (2% to 13% of the error). In rev-vdW-DF2, 93 differences between them of over 0.3 eV (5.1 on average) were 15% off, and 95% had the right sign. So rev-vdW-DF2 missed our pass mark (0.5 eV and 15%). For 3 that burn two precursors' ligands, the mean absolute error was 5.53 eV (8.9% of the mean size) in rev-vdW-DF2, 4.46 (7.1%) in r²SCAN+rVV10, 5.67 (9.1%) in optB88-vdW and 4.88 (7.8%) in RPBE. So rev-vdW-DF2 missed our pass mark (the same).", "Against 15 barriers of small molecules on Ru, Rh, Ir and NiAl, derived from measurements (three are those of functionals that match molecular beams, one of them RPBE), the mean absolute error was 0.41 eV (46% of the mean size) in rev-vdW-DF2, 0.50 (55%) in r²SCAN+rVV10, 0.35 (39%) in optB88-vdW and 0.16 (18%) in RPBE. On average rev-vdW-DF2 put the 7 from the gas 0.56 eV (77%) too low, the 5 splittings on the surface 0.29 eV (31%) too low and the 3 recombinations 0.28 eV (22%) too high. In rev-vdW-DF2, 29 differences between them of over 0.2 eV (0.87 on average) were 58% off, and 86% had the right sign. So rev-vdW-DF2 missed our pass mark (0.2 eV and 25%, with differences under 50% off and 85% right in sign). RPBE met it. Trends between faces are barely tested. No measured case had a halogen, a precursor or a large ligand, or was on Mo or a silicide.", "Against 9 binding energies of H, O and small molecules on Ru, Rh and Ir, derived from measurements, the mean absolute error was 0.33 eV (29% of the mean size) in rev-vdW-DF2, 0.49 (43%) in r²SCAN+rVV10, 0.33 (29%) in optB88-vdW and 0.29 (25%) in RPBE. In rev-vdW-DF2, all of them were too strong. RPBE's error is mostly that of NH₃ and two alkanes, which it binds too weakly or not at all. In rev-vdW-DF2, 7 differences between them of over 0.2 eV (0.61 on average) were 25% off, and 100% had the right sign. So rev-vdW-DF2 missed our pass mark (0.2 eV and 25%, with differences under 50% off and 85% right in sign). Trends between faces are barely tested. No measured case had a halogen, a precursor or a large ligand, or was on Mo or a compound."], "this_network": {"fragments": 33, "steps": {"with a saddle": 37, "with no saddle on their lowest proposed path": 5, "with an estimated top": 2, "dropped, since a fragment of theirs falls apart by itself": 1}, "layers": 7}, "how_steps_are_given": "Each functional's list is the reaction energy and the barrier (electronic, in eV), and log10 of the rate constant per second at 200, 300 and 400 °C. All are for the bare face, and count from reactants that lie apart, so crowding changes them. A rate is the constant times each reactant's coverage, and a landing's is for one site at its dose's pressure. The bonds and the prefactor are rev-vdW-DF2's, and the prefactor goes with the electronic barrier at 300 °C. The lists of fastest steps rank only scissions, chosen transfers and desorption, and not additions or most other reverse steps, which may be faster.", "cycle": {"simulation": "rev-vdW-DF2's at 350 °C", "outcome": "self-limited growth; a dose converts or removes nearly all of the main solid within reach, so the amounts may depend on that assumed depth", "its last cycle's balance for each W atom, to two figures, without traces but with side reactions, which an endless supply of gas can make huge": "WF6(g) + 1.3 Si3H8(g) → WSi2(s) + 1.1 SiF4(g) + 0.061 SiHF3(g) + 0.6 SiF2(g) + 5.1 H2(g)", "route": "One closed route along that cycle's net flows, for one unit of WSi2. Others run beside it, so its net reaction needn't be the balance.", "net": {"reaction": "WF6(g) + 7/6 Si3H8(g) → WSi2(s) + 3/2 SiF4(g) + 14/3 H2(g)", "electronic energy, and free energy at 200, 300 and 400 °C with each gas at 1 bar, in eV": {"rev-vdW-DF2": [-6.51, -8.46, -8.82, -9.2], "r²SCAN+rVV10": [-6.94, -8.89, -9.26, -9.63], "optB88-vdW": [-5.96, -7.91, -8.27, -8.65], "RPBE": [-5.62, -7.57, -7.94, -8.31]}, "agreement": "The functionals agree on the sign at 300 °C, where they differ by up to 1.32 eV, or 15% of its mean size.", "by_other_methods": {"about": "Enthalpy at 298 K, partly from measurement. The gases and the solid's free atoms are in each method, in Gaussians, with rev-vdW-DF2's vibrations. The atoms condense by their elements' measured enthalpies of sublimation (CRC Handbook, 2000), and a compound forms from its elements in rev-vdW-DF2. It has no spin–orbit coupling, whose lowering of a heavy atom would put deposition further downhill. No rate or simulation uses it. Against the tabulated enthalpies of 12 reductions of gaseous halides and oxides by H₂, the mean absolute error was 0.46 eV (20% of the mean size) in ωB97M-V, 0.55 (23%) in ωB97M(2) and 0.35 (15%) in CCSD(T). So ωB97M-V missed our pass mark (0.5 eV and 15%). On the 26 reactions by which the slabs' methods were checked, the mean absolute error was 0.72 eV (21% of the mean size) in ωB97M-V, 0.85 (25%) in ωB97M(2) and 0.32 (9.4%) in CCSD(T). On the 3 that burn ligands, the mean absolute error was 1.68 eV (2.7% of the mean size) in ωB97M-V, 1.68 (2.7%) in ωB97M(2) and 0.32 (2.1%) in CCSD(T) (on the 1 that gave a value). No scored case had Rh or Ir.", "enthalpy_at_25_°C_eV": {"CCSD(T)": -8.31, "ωB97M-V": -7.91, "ωB97M(2)": -7.52}}}, "doses": [{"dose": "WF6", "sum": "WF6(g) + 3/2 Si* → W(s) + 3/2 SiF4(g)", "steps": [{"step": "WF6(g) → WF6*", "rev-vdW-DF2": [-0.97, 0.0, 3.7, 3.6, 3.6], "r²SCAN+rVV10": [-1.44, 0.0, 3.7, 3.6, 3.6], "optB88-vdW": [-1.13, 0.0, 3.7, 3.6, 3.6], "RPBE": [0.0, 3.7, 3.4, 3.3]}, {"step": "WF6* → WF5* + F*", "rev-vdW-DF2": [-1.27, 0.08, 10.7, 10.9, 11.0], "r²SCAN+rVV10": [-1.25, 0.08, 10.7, 10.9, 11.0], "optB88-vdW": [-1.22, 0.11, 10.4, 10.6, 10.8], "RPBE": [-1.07, 0.29, 8.6, 9.1, 9.5], "bonds_at_the_saddle": "W–F 2.27 Å", "log10_prefactor": 11.6}, {"step": "WF5* → WF4* + F*", "note": "In DFT further bonds parted beyond its top.", "rev-vdW-DF2": [-0.78, 0.06, 12.2, 12.3, 12.4], "r²SCAN+rVV10": [-0.75, 0.11, 11.7, 11.9, 12.0], "optB88-vdW": [-0.77, 0.06, 12.2, 12.3, 12.4], "RPBE": [-0.89, 0.11, 11.7, 11.9, 12.0], "bonds_at_the_saddle": "W–F 2.63 Å", "log10_prefactor": 12.8}, {"step": "WF4* → WF3* + F*", "note": "Its lowest proposed path had no saddle. Any further barrier is the height of a pose on that path over the lowest one.", "rev-vdW-DF2": [-1.21, 0.0, 13.0, 13.1, 13.1], "r²SCAN+rVV10": [-1.41, 0.0, 13.0, 13.1, 13.1], "optB88-vdW": [-1.09, 0.0, 13.0, 13.1, 13.1], "RPBE": [-1.09, 0.0, 13.0, 13.1, 13.1], "log10_prefactor": 13.1}, {"step": "WF3* → WF2* + F*", "note": "In DFT further bonds parted beyond its top.", "rev-vdW-DF2": [-1.34, 0.03, 12.5, 12.5, 12.6], "r²SCAN+rVV10": [-1.37, 0.07, 12.1, 12.2, 12.3], "optB88-vdW": [-1.34, 0.02, 12.6, 12.6, 12.7], "RPBE": [-1.55, 0.0, 12.8, 12.8, 12.8], "bonds_at_the_saddle": "W–F 2.59 Å", "log10_prefactor": 12.8}, {"step": "WF2* → WF* + F*", "rev-vdW-DF2": [-1.3, 0.04, 11.9, 12.0, 12.0], "r²SCAN+rVV10": [-1.45, 0.03, 11.9, 12.0, 12.0], "optB88-vdW": [-1.3, 0.04, 11.8, 11.9, 12.0], "RPBE": [-1.38, 0.05, 11.8, 11.9, 11.9], "bonds_at_the_saddle": "W–F 2.00 Å", "log10_prefactor": 12.3}, {"step": "WF* → W* + F*", "rev-vdW-DF2": [0.49, 1.04, 1.4, 3.3, 4.7], "r²SCAN+rVV10": [0.5, 1.09, 0.9, 2.9, 4.3], "optB88-vdW": [0.48, 1.05, 1.3, 3.3, 4.6], "RPBE": [0.56, 1.16, 0.1, 2.3, 3.8], "bonds_at_the_saddle": "W–F 2.10 Å", "log10_prefactor": 12.5}, {"step": "Si* + F* → SiF*", "times": "3/2", "rev-vdW-DF2": [0.64, 1.33, -1.2, 1.3, 3.0], "r²SCAN+rVV10": [0.6, 1.56, -3.6, -0.7, 1.3], "optB88-vdW": [0.65, 1.32, -1.2, 1.3, 3.0], "RPBE": [0.67, 1.4, -2.0, 0.6, 2.4], "bonds_at_the_saddle": "F–Si 1.79 Å", "log10_prefactor": 12.9}, {"step": "SiF* + F* → SiF2*", "times": "3/2", "rev-vdW-DF2": [0.1, 0.81, 3.7, 5.2, 6.3], "r²SCAN+rVV10": [0.14, 0.86, 3.1, 4.7, 5.8], "optB88-vdW": [0.0, 0.8, 3.8, 5.3, 6.3], "RPBE": [0.16, 0.96, 2.0, 3.8, 5.1], "bonds_at_the_saddle": "Si–F 1.72 Å", "log10_prefactor": 12.3}, {"step": "SiF2* + F* → SiF3*", "times": "3/2", "rev-vdW-DF2": [0.06, 0.45, 7.5, 8.4, 9.0], "r²SCAN+rVV10": [0.14, 0.52, 6.7, 7.7, 8.4], "optB88-vdW": [0.01, 0.47, 7.3, 8.2, 8.8], "RPBE": [-0.12, 0.56, 6.4, 7.4, 8.1], "bonds_at_the_saddle": "Si–F 1.70 Å", "log10_prefactor": 12.3}, {"step": "SiF3* + F* → SiF4*", "times": "3/2", "note": "Its top is the highest of several saddles.", "rev-vdW-DF2": [1.05, -8.7, -5.1, -2.6], "r²SCAN+rVV10": [1.12, -10.2, -6.3, -3.6], "optB88-vdW": [1.05, -8.7, -5.1, -2.6], "RPBE": [1.0, 2.32, -12.6, -8.4, -5.4], "bonds_at_the_saddle": "Si–F 1.84 Å", "log10_prefactor": 12.0}, {"step": "SiF4* → SiF4(g)", "times": "3/2", "rev-vdW-DF2": [0.21, 0.21, 13.0, 13.1, 13.1], "r²SCAN+rVV10": [12.5, 12.8, 13.0], "optB88-vdW": [0.29, 0.29, 12.3, 12.6, 12.8], "RPBE": [-0.08, 0.0, 13.0, 13.1, 13.1], "log10_prefactor": 15.0}, {"step": "W* → W(s)", "reaction_energy_eV": {"rev-vdW-DF2": -1.45, "r²SCAN+rVV10": -1.53, "optB88-vdW": -1.44, "RPBE": -1.31}}]}, {"dose": "Si3H8", "sum": "W(s) + 7/6 Si3H8(g) → WSi2(s) + 14/3 H2(g) + 3/2 Si*", "steps": [{"step": "Si3H8(g) → Si3H8*", "times": "7/6", "rev-vdW-DF2": [-0.54, 0.0, 4.9, 4.9, 4.8], "r²SCAN+rVV10": [-0.52, 0.0, 4.9, 4.9, 4.8], "optB88-vdW": [-0.64, 0.0, 4.9, 4.9, 4.8], "RPBE": [0.28, 0.28, -2.0, -1.3, -0.7]}, {"step": "Si3H8* → SiH3SiHSiH3* + H*", "times": "7/6", "rev-vdW-DF2": [-1.32, 0.31, 9.5, 9.9, 10.3], "r²SCAN+rVV10": [-1.5, 0.32, 9.4, 9.9, 10.2], "optB88-vdW": [-1.3, 0.39, 8.6, 9.2, 9.6], "RPBE": [-1.31, 0.42, 8.3, 8.9, 9.4], "bonds_at_the_saddle": "Si–H 1.63 Å", "log10_prefactor": 12.7}, {"step": "SiH3SiHSiH3* → SiH3SiH* + SiH3*", "times": "7/6", "note": "Its lowest proposed path had no saddle. Any further barrier is the height of a pose on that path over the lowest one.", "rev-vdW-DF2": [-0.53, 8.1, 8.8, 9.2], "r²SCAN+rVV10": [-0.66, 0.4, 7.9, 8.6, 9.1], "optB88-vdW": [-0.45, 0.53, 6.5, 7.4, 8.1], "RPBE": [-0.46, 0.58, 6.0, 7.0, 7.8], "log10_prefactor": 12.1}, {"step": "SiH3SiH* → SiH3* + SiH*", "times": "7/6", "rev-vdW-DF2": [-0.3, 0.63, 6.2, 7.4, 8.1], "r²SCAN+rVV10": [-0.36, 0.73, 5.1, 6.4, 7.3], "optB88-vdW": [-0.3, 0.69, 5.6, 6.8, 7.7], "RPBE": [-0.33, 0.64, 6.1, 7.2, 8.0], "bonds_at_the_saddle": "Si–Si 2.60 Å", "log10_prefactor": 12.9}, {"step": "SiH3* → SiH2* + H*", "times": "7/3", "note": "Its lowest proposed path had no saddle. Any further barrier is the height of a pose on that path over the lowest one.", "rev-vdW-DF2": [-0.42, 9.0, 9.4, 9.7], "r²SCAN+rVV10": [-0.56, 0.19, 9.8, 10.0, 10.2], "optB88-vdW": [-0.34, 7.6, 8.3, 8.7], "RPBE": [0.48, 6.6, 7.5, 8.0], "log10_prefactor": 11.7}, {"step": "SiH2* → SiH* + H*", "times": "7/3", "rev-vdW-DF2": [-0.21, 0.56, 7.1, 8.1, 8.8], "r²SCAN+rVV10": [-0.27, 0.63, 6.3, 7.4, 8.2], "optB88-vdW": [-0.2, 0.6, 6.6, 7.7, 8.4], "RPBE": [-0.22, 0.63, 6.4, 7.5, 8.2], "bonds_at_the_saddle": "Si–H 2.01 Å", "log10_prefactor": 13.0}, {"step": "SiH* → Si* + H*", "times": "7/2", "rev-vdW-DF2": [-0.42, 0.31, 10.1, 10.7, 11.0], "r²SCAN+rVV10": [0.47, 8.4, 9.3, 9.8], "optB88-vdW": [-0.35, 0.35, 9.7, 10.3, 10.7], "RPBE": [-0.48, 0.28, 10.4, 10.9, 11.2], "bonds_at_the_saddle": "Si–H 2.09 Å", "log10_prefactor": 13.4}, {"step": "1/2 W(s) + Si* → 1/2 WSi2(s)", "times": "2", "reaction_energy_eV": {"rev-vdW-DF2": -0.52, "r²SCAN+rVV10": -0.62, "optB88-vdW": -0.48}}, {"step": "2 H* → H2*", "times": "14/3", "rev-vdW-DF2": [1.08, 1.73, -4.5, -1.4, 0.8], "r²SCAN+rVV10": [1.31, 1.92, -6.5, -3.0, -0.6], "optB88-vdW": [1.08, 1.8, -5.2, -2.0, 0.3], "RPBE": [1.06, 1.8, -5.1, -1.9, 0.3], "bonds_at_the_saddle": "H–H 0.95 Å", "log10_prefactor": 13.8}, {"step": "H2* → H2(g)", "times": "14/3", "rev-vdW-DF2": [0.06, 0.06, 11.3, 11.2, 11.2], "r²SCAN+rVV10": [0.06, 0.06, 11.4, 11.3, 11.2], "optB88-vdW": [0.08, 0.08, 11.1, 11.1, 11.1], "RPBE": [-0.02, 0.0, 12.2, 12.0, 11.8], "log10_prefactor": 11.8}]}]}, "competing_reactions": {"fastest_steps_of_each_reactant_and_ligand": {"WF6*": [{"step": "WF6* → WF5* + F*", "values": "as above"}, {"step": "WF6* → WF6(g)", "rev-vdW-DF2": [0.97, 0.97, 5.4, 7.1, 8.2], "r²SCAN+rVV10": [1.44, 1.44, 0.4, 3.0, 4.7], "optB88-vdW": [1.13, 1.13, 3.7, 5.7, 7.0], "RPBE": [13.0, 13.1, 13.1], "log10_prefactor": 15.6}, {"step": "WF6* + SiH3* → WF5* + SiH3F*", "note": "Its top isn't a converged saddle, but is held where a learned potential's was.", "rev-vdW-DF2": [-0.06, 5.8, 6.7, 7.4], "r²SCAN+rVV10": [0.14, 0.62, 4.7, 5.8, 6.6], "optB88-vdW": [-0.02, 0.63, 4.6, 5.8, 6.6], "RPBE": [0.17, 0.69, 4.0, 5.2, 6.1], "log10_prefactor": 11.3}], "Si3H8*": [{"step": "Si3H8* → Si3H8(g)", "rev-vdW-DF2": [0.54, 0.54, 11.2, 12.0, 12.6], "r²SCAN+rVV10": [0.52, 0.52, 11.4, 12.2, 12.7], "optB88-vdW": [0.64, 0.64, 10.2, 11.2, 11.8], "RPBE": [-0.28, 0.0, 13.0, 13.1, 13.1], "log10_prefactor": 16.8}, {"step": "Si3H8* → SiH3SiHSiH3* + H*", "values": "as above"}, {"step": "Si3H8* → SiH3SiH2SiH2* + H*", "rev-vdW-DF2": [-1.26, 9.6, 9.9, 10.2], "r²SCAN+rVV10": [-1.45, 0.27, 9.5, 9.8, 10.1], "optB88-vdW": [-1.23, 0.35, 8.6, 9.1, 9.5], "RPBE": [-1.23, 0.42, 7.9, 8.5, 8.9], "bonds_at_the_saddle": "Si–H 1.63 Å", "log10_prefactor": 12.2}]}, "the_precursor_alone": {"about": "One dose and purge of the precursor on the clean face at 400 °C, in rev-vdW-DF2's simulation.", "gases_given_off_less_taken_up_per_nm2": {"WF6(g)": -7.7, "SiF4(g)": 5.5, "SiF2(g)": 4.5, "WF5(g)": 0.24}, "left_on_each_nm2": {"F*": 14}, "one_of_its_routes": "WF6(g) → W(s) + 6 F*", "steps": [{"step": "WF6(g) → WF6*", "values": "as above"}, {"step": "WF6* → WF5* + F*", "values": "as above"}, {"step": "WF5* → WF4* + F*", "values": "as above"}, {"step": "WF4* → WF3* + F*", "values": "as above"}, {"step": "WF3* → WF2* + F*", "values": "as above"}, {"step": "WF2* → WF* + F*", "values": "as above"}, {"step": "WF* → W* + F*", "values": "as above"}, {"step": "W* → W(s)", "values": "as above"}]}, "by_thermodynamics": {"about": "Each reactant's most favourable overall reaction by itself or with the film, whatever its rate, among the calculated solids and this network's gases, by rev-vdW-DF2's free energy at 300 °C.", "WF6": {"reaction": "3/4 WSi2(s) + WF6(g) → 7/4 W(s) + 3/2 SiF4(g)", "electronic energy, and free energy at 200, 300 and 400 °C with each gas at 1 bar, in eV": {"rev-vdW-DF2": [-3.95, -4.28, -4.35, -4.42], "r²SCAN+rVV10": [-4.36, -4.69, -4.76, -4.83], "optB88-vdW": [-4.1, -4.43, -4.5, -4.57], "RPBE": [-3.77, -4.1, -4.17, -4.24]}, "agreement": "The functionals agree on the sign at 300 °C, where they differ by up to 0.59 eV, or 13% of its mean size."}, "Si3H8": {"reaction": "Si3H8(g) → 3 Si(s) + 4 H2(g)", "electronic energy, and free energy at 200, 300 and 400 °C with each gas at 1 bar, in eV": {"rev-vdW-DF2": [-0.87, -2.29, -2.55, -2.82], "r²SCAN+rVV10": [-0.72, -2.15, -2.41, -2.68], "optB88-vdW": [-0.78, -2.2, -2.47, -2.74], "RPBE": [-0.21, -1.63, -1.89, -2.16]}, "agreement": "The functionals agree on the sign at 300 °C, where they differ by up to 0.66 eV, or 28% of its mean size."}}, "decomposition_in_the_gas": {"method": "Single points in Gaussian bases in our DFT code, on PBE0-D3(BJ) structures, for the single steps that a search with the learned potential OrbMol-v2 found likeliest. Saddles have transition-state theory's rates, and bonds that break without one a ceiling, from rejoining at every collision. The rates are for 10 Pa of the vapour in 100 Pa of N2, and are forward ones alone, so less is lost where the products rejoin. Surfaces, chains and routes of several steps aren't counted, and can be far faster. Against 5 measured rates of silanes' and aluminium alkyls' eliminations at high pressure, the rates were off by a mean factor of 18.1 in ωB97M-V, 19.8 in PBE0-D3(BJ) and 86.0 in r²SCAN-D4. As free-energy barriers, in ωB97M-V, 8 differences between them of over 0.2 eV (0.68 on average) were 29% off, and 100% had the right sign. So ωB97M-V missed our pass mark (tenfold, with differences under 50% off and 85% right in sign). No transition metal's rate was checked, nor the slowing at low pressure. These rates aren't in the simulation.", "WF6": {"fastest_at_400_°C": "WF6 → WF5 + F", "log10 of a ceiling on the calculated channels' forward rate per second at 200, 300 and 400 °C": {"ωB97M-V": [-33.5, -24.4, -18.0], "PBE0-D3(BJ)": [-33.9, -24.7, -18.2], "r²SCAN-D4": [-38.8, -28.7, -21.6], "ωB97M(2)": [-34.9, -25.5, -18.9], "CCSD(T)": [-35.2, -25.7, -19.1]}}, "Si3H8": {"fastest_at_400_°C": "Si3H8 → SiH3SiH + SiH4", "log10 of a ceiling on the calculated channels' forward rate per second at 200, 300 and 400 °C": {"ωB97M-V": [-6.4, -2.3, 0.6], "PBE0-D3(BJ)": [-8.8, -4.2, -1.2], "r²SCAN-D4": [-8.9, -4.2, -1.1], "ωB97M(2)": [-6.9, -2.7, 0.2], "CCSD(T)": [-7.0, -2.7, 0.2]}}}}, "simulated_growth": {"about": "Simulated every 25 °C. Growth is the metal's atoms a nm² in the last cycle, and counts from 0.15. It's unlimited, as in chemical vapour deposition, if it's over 30 or if a dose of the precursor by itself still deposits over a quarter as much after 200 to 1,900 s of it, on the shared steps, which lack any traps or routes that this cycle's add. That deposit may then still be changing, by tenfold or more. What one reactant deposits otherwise is named at about that share, and etching is a net loss of the metal. Such rates assume an endless supply of gas. Self-limited growth needn't be saturated, since the cycle may clear the residues that stop a reactant by itself. A window is where growth is self-limited, the metal's share of the deposit is within 9 at.% of the film's, the precursor doesn't go on depositing with its residues, and no foreign solid is named. One is named only if it's favoured at the end of every dose (in unlimited growth, of the precursor's), among the elements and the incomplete set of compounds, nearly all binary, that were calculated. The face also has to hold over one atom a nm² of each of its foreign elements, even if only in whole ligands, so a solid may be favoured within a window too. Of several, the one that gains most for each of its atoms is named, though another may be more stable. All four functionals put every checked deposition from a halide, a carbonyl or RuO4 too far uphill, by about half of its enthalpy's mean size, so a lack of growth, or etching, may be false even where they agree.", "doubt": "In rev-vdW-DF2 at 325 to 400 °C a dose converts or removes nearly all of the main solid in the one layer within reach, so with a deeper reach it might go on. Near or below the simulated amounts of F* and Si*, DFT's layers rebuild the face or react, so their saturation is unsure, and a real face may go on reacting.", "rev-vdW-DF2": {"outcomes": {"50 to 200 °C": "no growth of WSi2", "225 to 250 °C": "self-limited growth, off the film's composition", "275 to 300 °C": "self-limited growth", "325 to 650 °C": "self-limited growth; a dose converts or removes nearly all of the main solid within reach, so the amounts may depend on that assumed depth"}, "°C": [100, 150, 200, 250, 300, 350, 400], "W in a cycle": [0, 0.019, 0.11, 0.89, 8.5, 15, 12], "Si in a cycle": [0, -0.03, 0, 0, 17, 31, 25], "W from the precursor alone": [0.0092, 0.019, 0.029, 0.0075, 0, 0, -0.0064], "still_changing_in_the_last_cycle": "75 and 175 °C", "earlier_cycles_that_did_grow_where_the_last_doesn't,_if_ten_or_more": {"75 °C": 11, "200 °C": 26}, "at_200_°C_where_the_cycles_give_no_growth": {"left_on_each_nm2": {"F*": 13, "H*": 5.2, "SiF3*": 4.9}, "most_limiting_step": "SiF3* + H* → SiHF3*, in the dose and purge of Si3H8. Its barrier on the bare face is 1.68 eV. Made ten times faster both ways, it raises the growth a few cycles later from 0.11 to 0.43, the most of 27 tried that pile up no residue. Over the last 20 of 200 more cycles the mean growth is 0.41 with that haste, and 0.11 without."}}, "r²SCAN+rVV10": {"outcomes": {"50 to 250 °C": "no growth of WSi2", "275 to 325 °C": "self-limited growth, off the film's composition", "375 to 650 °C": "self-limited growth; a dose converts or removes nearly all of the main solid within reach, so the amounts may depend on that assumed depth"}, "°C": [100, 150, 200, 250, 300, 350, 400], "W in a cycle": [0, 0, 0.022, 0.095, 0.99, 6.9, 16], "Si in a cycle": [0, 0, -0.032, 0, 0, 14, 32], "W from the precursor alone": [0.013, 0, 0.0054, 0.021, 0, 0, 0], "still_changing_in_the_last_cycle": "225 °C", "earlier_cycles_that_did_grow_where_the_last_doesn't,_if_ten_or_more": {"100 °C": 14, "250 °C": 21}, "at_250_°C_where_the_cycles_give_no_growth": {"left_on_each_nm2": {"F*": 16, "H*": 5.0, "SiF3*": 4.9}, "most_limiting_step": "SiF3* + F* → SiF4*, in the dose and purge of Si3H8. Made ten times faster both ways, it raises the growth a few cycles later from 0.095 to 0.45, the most of 21 tried that pile up no residue. Over the last 20 of 200 more cycles the mean growth is 0.45 with that haste, and 0.095 without."}}, "optB88-vdW": {"outcomes": {"50 to 200 °C": "no growth of WSi2", "225 to 275 °C": "self-limited growth, off the film's composition", "325 to 650 °C": "self-limited growth; a dose converts or removes nearly all of the main solid within reach, so the amounts may depend on that assumed depth"}, "°C": [100, 150, 200, 250, 300, 350, 400], "W in a cycle": [0, 0.016, 0.042, 0.62, 13, 16, 13], "Si in a cycle": [0, -0.026, 0, 0, 27, 32, 26], "W from the precursor alone": [0.013, 0, 0, 0.0078, 0, 0, 0], "still_changing_in_the_last_cycle": "75 and 175 °C", "at_200_°C_where_the_cycles_give_no_growth": {"left_on_each_nm2": {"F*": 17, "H*": 5.2, "SiF3*": 4.9}, "most_limiting_step": "SiF3* + F* → SiF4*, in the dose and purge of Si3H8. Made ten times faster both ways, it raises the growth a few cycles later from 0.042 to 0.23, the most of 26 tried that pile up no residue. Over the last 20 of 200 more cycles the mean growth is 0.19 with that haste, and 0.042 without."}}, "RPBE": {"outcomes": {"50 to 650 °C": "no growth of WSi2"}, "°C": [100, 150, 200, 250, 300, 350, 400], "W in a cycle": [0, 0, 0, 0.014, 0.044, 0, 0], "Si in a cycle": [0, 0, -0.01, -0.046, -0.13, 0, 0], "W from the precursor alone": [0, 0, 0, 0.011, 0, 0, 0], "still_changing_in_the_last_cycle": "325 °C", "earlier_cycles_that_did_grow_where_the_last_doesn't,_if_ten_or_more": {"375 °C": 30, "400 °C": 22}, "at_400_°C_where_the_cycles_give_no_growth": {"left_on_each_nm2": {"F*": 4.9, "H*": 0.098}, "most_limiting_step": "Si3H8* → SiH3SiHSiH3* + H*, in the dose and purge of Si3H8. Its barrier on the bare face is 0.42 eV. Made ten times faster both ways, it raises the growth a few cycles later from 0.0022 to 0.046, the most of 23 tried that pile up no residue. Over the last 20 of 200 more cycles the mean growth is 0.047 with that haste, and 0.0022 without."}}, "rev-vdW-DF2, if every adsorbate crowds every other": {"50 to 350 °C": "no growth of WSi2", "400 to 475 °C": "no growth of WSi2", "500 to 650 °C": "etching"}, "rev-vdW-DF2, if a metal atom can join or leave the film with one halogen, as at a kink": {"50 to 200 °C": "no growth of WSi2", "225 to 250 °C": "self-limited growth, off the film's composition", "325 to 650 °C": "self-limited growth; a dose converts or removes nearly all of the main solid within reach, so the amounts may depend on that assumed depth"}}, "one_simulated_cycle": {"about": "Cycle 4 of rev-vdW-DF2's simulation at 350 °C, on each nm². Only the largest amounts are given.", "doses": [{"dose": "WF6", "gases_given_off_less_taken_up": {"SiF4(g)": 18, "WF6(g)": -15, "SiF2(g)": 6.0, "SiHF3(g)": 0.49, "WF5(g)": 0.038, "H2(g)": 0.023}, "left_after_its_purge": {"F*": 8.6, "H*": 0.21}, "change_in_solids": {"W(s)": 20, "WSi2(s)": -5.0}}, {"dose": "Si3H8", "gases_given_off_less_taken_up": {"H2(g)": 78, "Si3H8(g)": -20, "SiF2(g)": 3.3, "SiHF3(g)": 0.45, "SiH3F(g)": 0.055, "SiH2F2(g)": 0.025}, "left_after_its_purge": {"Si*": 14, "F*": 1.4, "H*": 0.75}, "change_in_solids": {"WSi2(s)": 20, "W(s)": -20}}]}, "simulated_window_up_to_400_°C": {"rev-vdW-DF2": "275 to 400 °C", "r²SCAN+rVV10": "350 to 400 °C", "optB88-vdW": "300 to 400 °C", "RPBE": "none", "agreement": "The functionals disagree on whether there is one.", "rev-vdW-DF2, if every adsorbate crowds every other": "375 °C", "rev-vdW-DF2, if a metal atom can join or leave the film with one halogen, as at a kink": "275 to 400 °C", "self-limited growth, without the window's other conditions": {"rev-vdW-DF2": "225 to 400 °C", "r²SCAN+rVV10": "275 to 400 °C", "optB88-vdW": "225 to 400 °C", "RPBE": "none"}}}